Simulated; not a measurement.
{"formula": "Y(SO4)(OH)", "space_group": "P2_1/c", "property": "elastic stiffness", "method": {"name": "r²SCAN, from the stresses under strains of about 1% with the atoms relaxed, at 0 K", "program": "dft", "known_error": "In our tests of r²SCAN on semiconductors and insulators without moments, the bulk modulus was typically 6% from the measured one (167 crystals), and the shear modulus 4%, mostly too high (57)."}, "notes": ["The constants are the independent ones, in Voigt's notation, with x along a and y in the plane of a and b.", "The first three moduli are a polycrystal's, as Hill's means of Reuss's and Voigt's bounds, and they give the sound speeds and the Debye temperature. The hydrostatic bulk modulus is a single crystal's, in the limit of zero pressure. The minimum conductivity is Cahill's estimate of what vibrations alone would carry in the same solid fully disordered, at high temperature, and isn't the crystal's.", "An elastically stable crystal can still have unstable vibrations.", "The remaining notes are on the crystal's structure and ground state.", "The gap in r²SCAN is typically 20 to 30% too narrow, by our tests."], "values": {"bulk_modulus_GPa": 70.5, "shear_modulus_GPa": 41.0, "young_modulus_GPa": 103, "poisson_ratio": 0.26, "elastically_stable": true, "elastic_constants_GPa": {"C11": 153, "C12": 55.8, "C13": 55.7, "C22": 97.3, "C23": 23.5, "C33": 142, "C44": 40.0, "C55": 35.6, "C66": 50.3, "C15": -4.2, "C25": 3.3, "C35": 1.2, "C46": -7.2}, "density_g_per_cm3": 3.79, "hydrostatic_bulk_modulus_GPa": 67.4, "bulk_modulus_bounds_GPa": [67.4, 73.6], "shear_modulus_bounds_GPa": [39.6, 42.3], "universal_anisotropy_index": 0.43, "bulk_over_shear_modulus": 1.72, "young_moduli_along_x_y_z_GPa": [106, 76.2, 122], "linear_compressibilities_along_x_y_z_per_TPa": [1.75, 8.09, 5.01], "longitudinal_sound_speed_km_per_s": 5.75, "transverse_sound_speed_km_per_s": 3.29, "mean_sound_speed_km_per_s": 3.65, "debye_temperature_K": 488, "minimum_lattice_thermal_conductivity_W_per_m_K": 1.4}, "structure": {"cell": {"a": 7.966, "b": 10.943, "c": 10.993, "beta": 132.37}, "sites": [["Y", "4e", 0.2118, 0.0622, 0.3726], ["Y", "4e", 0.2787, 0.575, 0.5904], ["H", "4e", 0.0446, 0.1189, 0.8803], ["H", "4e", 0.4493, 0.5873, 0.1427], ["S", "4e", 0.1339, 0.1704, 0.6349], ["S", "4e", 0.4104, 0.6914, 0.3666], ["O", "4e", 0.0298, 0.5446, 0.6301], ["O", "4e", 0.0484, 0.5948, 0.902], ["O", "4e", 0.0977, 0.2004, 0.1576], ["O", "4e", 0.1243, 0.171, 0.4966], ["O", "4e", 0.2318, 0.6278, 0.3513], ["O", "4e", 0.3186, 0.7389, 0.2059], ["O", "4e", 0.3546, 0.1248, 0.7833], ["O", "4e", 0.4057, 0.1052, 0.072], ["O", "4e", 0.4857, 0.0124, 0.3572], ["O", "4e", 0.4956, 0.7059, 0.9815]], "relaxed_in": "r²SCAN", "starting_structure": "a measured one from the Crystallography Open Database"}, "ground_state": {"method": "r²SCAN", "program": "dft", "energy_above_hull_meV_per_atom": 0, "magnetic_order": "none"}, "run_times": {"this_property": ["r²SCAN relaxation in a fixed cell for the elastic constants, 9 runs (64 atoms, 36 k-points): from 20 s (3 steps) to 68 s (6 steps) on 16 vCPUs, summing to 7.2 min."]}}